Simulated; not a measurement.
{"title": "Electromigration: the electrons' wind on dissolved Ni as it jumps into a vacancy of Cu", "method": "Plane-wave PAW DFT, at 570 eV with a Fermi–Dirac smearing of 0.1 eV and no spin–orbit coupling, in a cell of 64 sites at the cold lattice. r²SCAN relaxed this named jump's ends, from shaken starts, and its path, by a nudged elastic band of five images, and searched its start and top for lower electronic states. Other routes through the crystal weren't searched here. On a spline through that band, and with no further relaxation, 9 images (half of them by symmetry) gave self-consistent Hamiltonians on 5×5×5 k-points, which the program projected on s, p and d orbitals on 2×2×2. The highest energy is that of a parabola through the top three. The wind is from our own script, and not from that program. It sets each Hamiltonian into the infinite crystal, solves for the scattered waves at the Fermi level (broadened by 0.06 eV) to all orders, fills them as a current would with one relaxation time for all, and sums their work on the atom and its yielding neighbours. Between images it interpolates the Hamiltonians by a cubic, and takes more points of that wherever the force peaks. PBEsol, RPBE and LAK take the same path, scaled to each one's own volume of the crystal, and start from the same spin state. This is a jump in the bulk, whereas atoms in a thin line mostly move along its boundaries and faces. LAK's energies aren't given.", "our tests": "From cells of 64 sites to ones of 108 or 125, r²SCAN's K changed by 1 to 11% for the own atoms of Al, Cu and Mo, by 9 µΩ·cm (over half of a value near zero) for Rh's, and by 40% for Ni in NiAl. From about 100 sites to twice as many, it changed by 7% for that jump and by 4% for one of Al in CuAl2. Twice as many images changed it by 2% or less for Mn in Cu and Nb in Al3Nb, by 3 and 12 µΩ·cm (17% and nearly all, of values near zero) for Ir in IrAl and Rh in RhSi, and by 6 to 48% for Co in Cu, Rh, Ir, W and Co2Si, whose electronic state seems to switch on the way. A band of 11 images changed it by at most 5% in five crooked jumps, and twice the broadening raised Mo's by 11%. On unrelaxed jumps in PBEsol, a rough second route through the program's own linear response gave the force at the top within about 15% in Cu and Al and 35% in Mo. The single relaxation time is untested, and matters most where electrons and holes nearly cancel.", "lab check": "This method missed its lab check. Against 14 firmly measured effective charges times resistivities, nearly all in noble or simple metals, the main method had the wrong sign in 1 (sodium, whose cold cell distorted), and erred by a factor of 1.7 on average, with a wrong sign counted as tenfold. Against 14 less certain ones it had the wrong sign in 4, and the factor was 3.3. In transition metals its sign was wrong in 3 of 4. Most measurements include the direct force, and laboratories differ severalfold. We found none for Ru, Mo, Rh, Ir, W or a compound.", "host": {"formula": "Cu", "structure": "fcc", "space group": "Fm-3m (225)", "a, b and c in r²SCAN, Å": [3.576, 3.576, 3.576]}, "jump": {"sites": "from the Cu site to another", "length, Å": 2.53, "in units of a, b and c": [0.0, 0.5, 0.5]}, "result": {"about": "K is the current's work over the whole jump, divided by the jump's length, the charge e and the current density. It's negative where the atom is pushed along the electrons' flow, towards the anode, and K over the metal's resistivity is the wind's part of this jump's effective charge Z*. The field's direct force isn't in it. An element's measured Z* combines all the jumps that carry it through the crystal, and a solute's also has the flow of vacancies around it.", "the wind's coefficient K, in µΩ·cm, for a current along the jump": {"r²SCAN": -162, "PBEsol": -157, "RPBE": -164, "LAK": -172}, "K with the Fermi level 0.05 eV lower and higher, in r²SCAN": [-169, -156], "direction": "As calculated, with the current along the jump, the wind pushes it along the electrons' flow in each method, and their range is 9% of their mean.", "the size of its mean force at 10 MA/cm², in r²SCAN, eV/µm": 0.16, "the highest energy over the start, with no current, eV": {"r²SCAN": 1.02, "PBEsol": 1.02, "RPBE": 0.89}, "rates": {"about": "The common logarithm of (kT/h) exp(−E/kT), per second, for this jump once the vacancy is there, with the highest energy as E. The prefactor is assumed, so it may be a power of ten or two off. In our tests, larger cells changed such barriers by up to 7%, or by up to about 2.5 powers of ten at 105 °C.", "105 °C": {"r²SCAN": -0.7, "PBEsol": -0.7, "RPBE": 1.0}, "400 °C": {"r²SCAN": 5.5, "PBEsol": 5.5, "RPBE": 6.5}}}, "along the path, in r²SCAN": {"the atom's progress along the jump at each image, Å": [0.0, 0.23, 0.54, 0.91, 1.26, 1.62, 1.98, 2.29, 2.53], "energy at each image, eV": [0.0, 0.12, 0.45, 0.85, 1.02, 0.85, 0.45, 0.12, 0.0], "K in each stretch between images, µΩ·cm": [-72, -114, -182, -243, -243, -182, -114, -72], "its nearest atoms in r²SCAN, Å": {"at the start": ["4 Cu at 2.49", "2 Cu at 2.51", "5 Cu at 2.52"], "at the top": ["4 Cu at 2.33", "4 Cu at 2.70"]}, "the whole defect's resistivity, µΩ·cm per at.%": {"by our script, with Ziman's formula, along the jump": {"at the start": 2.33, "at the middle image": 5.27}, "at the start, as a mean over directions": {"by that formula": 2.34, "by the program's own solver, in r²SCAN": 2.45}}}, "series": ["The electrons' wind on dissolved Ni in conductors for wiring", "The electrons' wind on atoms that jump 2.53 Å into a vacancy of Cu"], "structures, in r²SCAN": {"crystal": {"primitive vectors, Å": [[0.0, 1.7879, 1.7879], [1.7879, 0.0, 1.7879], [1.7879, 1.7879, 0.0]], "atoms, Å": ["Cu 0 0 0"], "supercell, in primitive vectors": [[4, 0, 0], [0, 4, 0], [0, 0, 4]]}, "the jump's two sites, Å": [[0.0, 0.0, 0.0], [0.0, 1.7879, 1.7879]], "the atom and its nearest at the start, from its first site": ["Ni 0 0.001 0", "Cu 1.747 0.024 1.776", "Cu 1.747 1.777 0.024", "Cu -1.749 0.025 1.777", "Cu -1.748 1.778 0.024", "Cu 0 1.779 -1.769", "Cu -0.001 -1.769 1.778", "Cu 0 -1.779 -1.777", "Cu -1.78 0.002 -1.778", "Cu 1.78 0.002 -1.779", "Cu -1.781 -1.78 0.002", "Cu 1.78 -1.78 0.002", "Cu -0.001 0.022 3.56", "Cu 0 3.56 0.021", "Cu -3.569 0.004 0.005", "Cu 3.569 0.005 0.004", "Cu 0.001 0.001 -3.576", "Cu 0 -3.577 0.002"], "the atom and its nearest at the top, from its first site": ["Ni 0 0.894 0.894", "Cu 1.942 -0.02 1.809", "Cu -1.943 -0.021 1.808", "Cu -1.942 1.808 -0.021", "Cu 1.942 1.809 -0.02", "Cu -0.001 -1.673 1.734", "Cu 0 1.733 -1.673", "Cu 0 0.055 3.461", "Cu 0.001 3.461 0.054", "Cu -1.773 0.009 -1.738", "Cu -1.772 1.779 3.525", "Cu -1.772 3.527 1.779", "Cu 1.772 0.009 -1.738", "Cu 1.772 -1.739 0.009", "Cu -1.773 -1.739 0.009", "Cu 1.772 3.527 1.779", "Cu 1.773 1.779 3.526", "Cu 0 3.541 3.541", "Cu 0 -1.753 -1.753"]}, "run_times": ["r²SCAN relaxation of the perfect crystal (1 atoms): 4 s on 8 vCPUs (AMD EPYC).", "r²SCAN relaxations and nudged elastic band in the DFT code (63 atoms): 2,040 s on 16 vCPUs (Intel Xeon).", "r²SCAN single points along a jump, with their models in local orbitals, in the DFT code (63 atoms): 592 s on 16 vCPUs (AMD EPYC).", "PBEsol stresses of the perfect crystal, for its volume, in the DFT code (1 atoms): 5 s on 8 vCPUs (AMD EPYC).", "PBEsol single points along a jump, with their models in local orbitals, in the DFT code (63 atoms): 540 s on 16 vCPUs (AMD EPYC).", "RPBE stresses of the perfect crystal, for its volume, in the DFT code (1 atoms): 6 s on 8 vCPUs (AMD EPYC).", "RPBE single points along a jump, with their models in local orbitals, in the DFT code (63 atoms): 540 s on 16 vCPUs (AMD EPYC).", "LAK stresses of the perfect crystal, for its volume, in the DFT code (1 atoms): 6 s on 8 vCPUs (AMD EPYC).", "LAK single points along a jump, with their models in local orbitals, in the DFT code (63 atoms): 1,471 s on 16 vCPUs (Intel Xeon).", "r²SCAN residual resistivity in the DFT code (63 atoms): 125 s on 16 vCPUs (AMD EPYC)."]}